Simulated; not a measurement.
{"formula": "La2MgRh4P3", "space_group": "P-4m2", "property": "plasma frequency and Fermi velocity", "method": {"name": "r²SCAN", "program": "The DFT code and BoltzTraP2 26.3.1", "known_error": "In our tests on 28 metals, its plasma frequencies missed the measured ones by 13% in the median and were mostly too high, most of all in the magnets Fe and FeSn, at 1.7 and 2.6 times the measured."}, "notes": ["BoltzTraP2 interpolated the bands from 126 irreducible k-points. The sums over the Fermi surface are at 300 K, without spin–orbit coupling. The plasma frequency is Drude's, unscreened. All electrons are taken to have one mean free path λ, which isn't calculated. Correlations that make electrons heavier are left out."], "structure": {"cell": {"a": 4.073, "c": 10.46}, "sites": [["La", "2g", 0, 0.5, 0.2536], ["Mg", "1a", 0, 0, 0], ["Rh", "1c", 0.5, 0.5, 0.5], ["Rh", "1d", 0, 0, 0.5], ["Rh", "2g", 0, 0.5, 0.8523], ["P", "1b", 0.5, 0.5, 0], ["P", "2g", 0, 0.5, 0.6282]], "relaxed_in": "r²SCAN", "starting_structure": "a calculated one from the Alexandria database"}, "values": {"plasma_frequency_eV": 2.91, "rms_fermi_velocity_1e5_m_per_s": 3.63, "resistivity_times_mean_free_path_1e-16_ohm_m2": 22.9, "lowest_plasma_frequency_eV": 2.22, "highest_plasma_frequency_eV": 3.19, "resistivity_times_mean_free_path_along_best_axis_1e-16_ohm_m2": 19.4, "resistivity_times_mean_free_path_along_worst_axis_1e-16_ohm_m2": 35.3}, "ground_state": {"method": "r²SCAN", "program": "dft", "energy_above_hull_meV_per_atom": 57, "magnetic_order": "none"}, "notes_on_the_results": {"notes": ["The plasma frequency is 3.19 eV in the ab plane and 2.22 along c, with a root mean square of 2.91. On their own k-mesh, these sums have 0.43 states per eV and atom at the Fermi level.", "The resistivity times λ is 19.4 × 10⁻¹⁶ Ω m² in the ab plane and 35.3 along c, with a harmonic mean of 22.9."]}, "run_times": {"this_property": ["r²SCAN single point with band energies (10 atoms, 256 k-points, bands at 50 k-points): 21 s on 4 vCPUs (AMD EPYC).", "r²SCAN single point with band energies, 2 runs (10 atoms, 256 k-points): 12 s (bands at 126 k-points) and 24 s (bands at 320 k-points) on 16 vCPUs (AMD EPYC).", "BoltzTraP2, band interpolation and Boltzmann transport, 2 runs (10 atoms, 8 bands): 3 s (50 irreducible k-points) and 3 s (126 irreducible k-points) on 4 vCPUs (AMD EPYC).", "Together these used 11 vCPU-minutes."]}}